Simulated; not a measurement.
{"series": "Wet etching by water, with 3 further water molecules: Si(OH)₂R–OSiH₃", "what_changes": "the group R on the centre", "about": "These values are gathered from the members' own records, and the series may have further members that aren't given here. A pair of members is compared in the methods that have both. The methods disagree on it if two put it in opposite orders, each by more than any stated margin, and it's otherwise too close to tell if one is within that margin. Signs are counted likewise. A percentage is null where the mean size is within the margin. Agreement between methods doesn't show that they're right.", "quantities": [{"quantity": "the free-energy barrier at 25 °C, in kJ/mol, as the largest rise from the separate reactants, their complex or an intermediate", "methods_and_checks": ["Each cluster is a free molecule, whose name gives the bond that breaks after a dash, or as atoms 1 and 2 of its SMILES, and one step's rate isn't a film's etch rate. The functionals' values are def2-TZVPD single points by PySCF 2.15.1, in SMD water unless another continuum is named, on B3LYP-D4's structures, which a learned potential proposed, and with B3LYP-D4's vibrations. Any CCSD(T) is Psi4 1.11's DLPNO, with MP2's correction to the basis limit and ωB97M-V's solvation. The separate reactants are the cluster alone, and the etchant with its waters, each at 1 mol/L but for water, which is pure. Every method's barrier is along the path whose top is the lowest found by ωB97M-V, though it may start from a minimum beside that path, and every method's highest free energy is on that same path, which needn't be the lowest by the other methods. These calculations missed their check against measurements. ωB97M-V's barriers are 13 kJ/mol (17%) off on average for molecules in water, and order 49 of 53 clearly different pairs rightly, but its differences are about as far off as the measured ones are large. Against films' etch rates it's 27 kJ/mol (30%) off for Si, Ge and their compounds, and 44 (54%) too low for metals' oxides. It orders only 24 of 35 clear pairs of films rightly, and wrongly makes nitride faster than silica in dilute HF, and Ge slower than Si in H₂O₂."], "members": [{"member": "Si(CH₃)(OH)₂–OSiH₃", "note": "Associative.", "ωB97M-V": 108.6, "PBE0-D3(BJ)": 102.9, "r²SCAN-D4": 94.2, "LC-ωPBE-D3(BJ)": 108.7, "CCSD(T)": 117.7, "ωB97M-V in C-PCM": 113.4}, {"member": "Si(C₂H₅)(OH)₂–OSiH₃", "note": "Associative.", "ωB97M-V": 110.9, "PBE0-D3(BJ)": 105.1, "r²SCAN-D4": 96.6, "LC-ωPBE-D3(BJ)": 111.0, "ωB97M-V in C-PCM": 116.7}, {"member": "Si(C₃H₇)(OH)₂–OSiH₃", "note": "Associative.", "ωB97M-V": 114.6, "PBE0-D3(BJ)": 109.9, "r²SCAN-D4": 99.8, "LC-ωPBE-D3(BJ)": 112.4, "ωB97M-V in C-PCM": 127.9}, {"member": "Si(CH(CH₃)₂)(OH)₂–OSiH₃", "note": "Associative.", "ωB97M-V": 112.1, "PBE0-D3(BJ)": 107.2, "r²SCAN-D4": 97.5, "LC-ωPBE-D3(BJ)": 112.8, "ωB97M-V in C-PCM": 117.4}, {"member": "Si(C(CH₃)₃)(OH)₂–OSiH₃", "note": "Associative.", "ωB97M-V": 119.3, "PBE0-D3(BJ)": 115.3, "r²SCAN-D4": 105.1, "LC-ωPBE-D3(BJ)": 121.0, "ωB97M-V in C-PCM": 125.5}, {"member": "Si(CH=CH₂)(OH)₂–OSiH₃", "note": "Associative.", "ωB97M-V": 99.1, "PBE0-D3(BJ)": 93.9, "r²SCAN-D4": 84.5, "LC-ωPBE-D3(BJ)": 99.4, "ωB97M-V in C-PCM": 105.0}, {"member": "Si(C₆H₅)(OH)₂–OSiH₃", "note": "Associative.", "ωB97M-V": 87.4, "PBE0-D3(BJ)": 83.2, "r²SCAN-D4": 76.3, "LC-ωPBE-D3(BJ)": 83.7, "ωB97M-V in C-PCM": 96.4}, {"member": "Si(CF₃)(OH)₂–OSiH₃", "note": "Associative.", "ωB97M-V": 42.2, "PBE0-D3(BJ)": 46.3, "r²SCAN-D4": 41.6, "LC-ωPBE-D3(BJ)": 45.5, "ωB97M-V in C-PCM": 50.7}, {"member": "Si(CH₂CH₂CF₃)(OH)₂–OSiH₃", "note": "Associative.", "ωB97M-V": 103.9, "PBE0-D3(BJ)": 99.4, "r²SCAN-D4": 89.8, "LC-ωPBE-D3(BJ)": 104.5, "ωB97M-V in C-PCM": 109.3}, {"member": "Si(CH₂Cl)(OH)₂–OSiH₃", "note": "Associative.", "ωB97M-V": 92.2, "PBE0-D3(BJ)": 85.7, "r²SCAN-D4": 76.7, "LC-ωPBE-D3(BJ)": 92.8, "ωB97M-V in C-PCM": 97.2}, {"member": "Si(CH₂OH)(OH)₂–OSiH₃", "note": "Associative.", "ωB97M-V": 81.2, "PBE0-D3(BJ)": 73.6, "r²SCAN-D4": 64.7, "LC-ωPBE-D3(BJ)": 80.0, "ωB97M-V in C-PCM": 85.5}, {"member": "Si(CH₂NH₂)(OH)₂–OSiH₃", "note": "Associative.", "ωB97M-V": 51.2, "PBE0-D3(BJ)": 53.8, "r²SCAN-D4": 52.5, "LC-ωPBE-D3(BJ)": 53.6, "ωB97M-V in C-PCM": 52.0}, {"member": "Si((CH₂)₃NH₂)(OH)₂–OSiH₃", "note": "Associative.", "ωB97M-V": 64.5, "PBE0-D3(BJ)": 68.9, "r²SCAN-D4": 64.1, "LC-ωPBE-D3(BJ)": 70.5, "ωB97M-V in C-PCM": 63.3}, {"member": "Si(CH₂SiH₃)(OH)₂–OSiH₃", "note": "Associative.", "ωB97M-V": 102.1, "PBE0-D3(BJ)": 96.1, "r²SCAN-D4": 87.5, "LC-ωPBE-D3(BJ)": 102.1, "ωB97M-V in C-PCM": 108.2}], "agreement": {"margin": 4.0, "all methods": {"on_each_member's_sign": {"agree": 14, "disagree": 0}, "on_each_pair's_order": {"agree": 77, "disagree": 0, "too_close_to_tell": 14}}, "PBE0-D3(BJ) against ωB97M-V": {"on_each_member's_sign": {"agree": 14, "disagree": 0}, "on_each_pair's_order": {"agree": 82, "disagree": 0, "too_close_to_tell": 9}, "mean_difference": -3.43, "mean_absolute_difference_as_percent_of_the_mean_size": 5.4, "mean_absolute_difference_in_changes_between_members_as_percent_of_their_mean_size": 15.0}, "r²SCAN-D4 against ωB97M-V": {"on_each_member's_sign": {"agree": 14, "disagree": 0}, "on_each_pair's_order": {"agree": 82, "disagree": 0, "too_close_to_tell": 9}, "mean_difference": -11.3, "mean_absolute_difference_as_percent_of_the_mean_size": 12.5, "mean_absolute_difference_in_changes_between_members_as_percent_of_their_mean_size": 22.3}, "LC-ωPBE-D3(BJ) against ωB97M-V": {"on_each_member's_sign": {"agree": 14, "disagree": 0}, "on_each_pair's_order": {"agree": 82, "disagree": 0, "too_close_to_tell": 9}, "mean_difference": 0.621, "mean_absolute_difference_as_percent_of_the_mean_size": 1.8, "mean_absolute_difference_in_changes_between_members_as_percent_of_their_mean_size": 9.5}, "ωB97M-V in C-PCM against ωB97M-V": {"on_each_member's_sign": {"agree": 14, "disagree": 0}, "on_each_pair's_order": {"agree": 81, "disagree": 0, "too_close_to_tell": 10}, "mean_difference": 5.66, "mean_absolute_difference_as_percent_of_the_mean_size": 6.3, "mean_absolute_difference_in_changes_between_members_as_percent_of_their_mean_size": 13.5}}}, {"quantity": "the path's highest free energy above the separate reactants at 25 °C, in kJ/mol", "methods_and_checks": ["Each cluster is a free molecule, whose name gives the bond that breaks after a dash, or as atoms 1 and 2 of its SMILES, and one step's rate isn't a film's etch rate. The functionals' values are def2-TZVPD single points by PySCF 2.15.1, in SMD water unless another continuum is named, on B3LYP-D4's structures, which a learned potential proposed, and with B3LYP-D4's vibrations. Any CCSD(T) is Psi4 1.11's DLPNO, with MP2's correction to the basis limit and ωB97M-V's solvation. The separate reactants are the cluster alone, and the etchant with its waters, each at 1 mol/L but for water, which is pure. Every method's barrier is along the path whose top is the lowest found by ωB97M-V, though it may start from a minimum beside that path, and every method's highest free energy is on that same path, which needn't be the lowest by the other methods. These calculations missed their check against measurements. ωB97M-V's barriers are 13 kJ/mol (17%) off on average for molecules in water, and order 49 of 53 clearly different pairs rightly, but its differences are about as far off as the measured ones are large. Against films' etch rates it's 27 kJ/mol (30%) off for Si, Ge and their compounds, and 44 (54%) too low for metals' oxides. It orders only 24 of 35 clear pairs of films rightly, and wrongly makes nitride faster than silica in dilute HF, and Ge slower than Si in H₂O₂."], "members": [{"member": "Si(CH₃)(OH)₂–OSiH₃", "ωB97M-V": 108.6, "PBE0-D3(BJ)": 102.9, "r²SCAN-D4": 94.2, "LC-ωPBE-D3(BJ)": 108.7, "CCSD(T)": 117.7, "ωB97M-V in C-PCM": 113.4}, {"member": "Si(C₂H₅)(OH)₂–OSiH₃", "ωB97M-V": 110.9, "PBE0-D3(BJ)": 105.1, "r²SCAN-D4": 96.6, "LC-ωPBE-D3(BJ)": 111.0, "ωB97M-V in C-PCM": 116.7}, {"member": "Si(C₃H₇)(OH)₂–OSiH₃", "ωB97M-V": 114.6, "PBE0-D3(BJ)": 109.9, "r²SCAN-D4": 99.8, "LC-ωPBE-D3(BJ)": 112.4, "ωB97M-V in C-PCM": 127.9}, {"member": "Si(CH(CH₃)₂)(OH)₂–OSiH₃", "ωB97M-V": 112.1, "PBE0-D3(BJ)": 107.2, "r²SCAN-D4": 97.5, "LC-ωPBE-D3(BJ)": 112.8, "ωB97M-V in C-PCM": 117.4}, {"member": "Si(C(CH₃)₃)(OH)₂–OSiH₃", "ωB97M-V": 119.3, "PBE0-D3(BJ)": 115.3, "r²SCAN-D4": 105.1, "LC-ωPBE-D3(BJ)": 121.0, "ωB97M-V in C-PCM": 125.5}, {"member": "Si(CH=CH₂)(OH)₂–OSiH₃", "ωB97M-V": 99.1, "PBE0-D3(BJ)": 93.9, "r²SCAN-D4": 84.5, "LC-ωPBE-D3(BJ)": 99.4, "ωB97M-V in C-PCM": 105.0}, {"member": "Si(C₆H₅)(OH)₂–OSiH₃", "ωB97M-V": 87.4, "PBE0-D3(BJ)": 83.2, "r²SCAN-D4": 76.3, "LC-ωPBE-D3(BJ)": 83.7, "ωB97M-V in C-PCM": 96.4}, {"member": "Si(CF₃)(OH)₂–OSiH₃", "ωB97M-V": 42.2, "PBE0-D3(BJ)": 46.0, "r²SCAN-D4": 38.8, "LC-ωPBE-D3(BJ)": 45.5, "ωB97M-V in C-PCM": 50.7}, {"member": "Si(CH₂CH₂CF₃)(OH)₂–OSiH₃", "ωB97M-V": 103.9, "PBE0-D3(BJ)": 99.4, "r²SCAN-D4": 89.8, "LC-ωPBE-D3(BJ)": 104.5, "ωB97M-V in C-PCM": 109.3}, {"member": "Si(CH₂Cl)(OH)₂–OSiH₃", "ωB97M-V": 92.2, "PBE0-D3(BJ)": 85.7, "r²SCAN-D4": 76.7, "LC-ωPBE-D3(BJ)": 92.8, "ωB97M-V in C-PCM": 97.2}, {"member": "Si(CH₂OH)(OH)₂–OSiH₃", "ωB97M-V": 81.2, "PBE0-D3(BJ)": 73.6, "r²SCAN-D4": 64.7, "LC-ωPBE-D3(BJ)": 80.0, "ωB97M-V in C-PCM": 85.5}, {"member": "Si(CH₂NH₂)(OH)₂–OSiH₃", "ωB97M-V": 50.2, "PBE0-D3(BJ)": 44.4, "r²SCAN-D4": 38.2, "LC-ωPBE-D3(BJ)": 49.3, "ωB97M-V in C-PCM": 52.0}, {"member": "Si((CH₂)₃NH₂)(OH)₂–OSiH₃", "ωB97M-V": 64.5, "PBE0-D3(BJ)": 68.9, "r²SCAN-D4": 64.1, "LC-ωPBE-D3(BJ)": 70.5, "ωB97M-V in C-PCM": 63.3}, {"member": "Si(CH₂SiH₃)(OH)₂–OSiH₃", "ωB97M-V": 102.1, "PBE0-D3(BJ)": 96.1, "r²SCAN-D4": 87.5, "LC-ωPBE-D3(BJ)": 102.1, "ωB97M-V in C-PCM": 108.2}], "agreement": {"margin": 4.0, "all methods": {"on_each_member's_sign": {"agree": 14, "disagree": 0}, "on_each_pair's_order": {"agree": 77, "disagree": 0, "too_close_to_tell": 14}}, "PBE0-D3(BJ) against ωB97M-V": {"on_each_member's_sign": {"agree": 14, "disagree": 0}, "on_each_pair's_order": {"agree": 81, "disagree": 0, "too_close_to_tell": 10}, "mean_difference": -4.05, "mean_absolute_difference_as_percent_of_the_mean_size": 5.7, "mean_absolute_difference_in_changes_between_members_as_percent_of_their_mean_size": 12.4}, "r²SCAN-D4 against ωB97M-V": {"on_each_member's_sign": {"agree": 14, "disagree": 0}, "on_each_pair's_order": {"agree": 81, "disagree": 0, "too_close_to_tell": 10}, "mean_difference": -12.5, "mean_absolute_difference_as_percent_of_the_mean_size": 13.5, "mean_absolute_difference_in_changes_between_members_as_percent_of_their_mean_size": 16.0}, "LC-ωPBE-D3(BJ) against ωB97M-V": {"on_each_member's_sign": {"agree": 14, "disagree": 0}, "on_each_pair's_order": {"agree": 81, "disagree": 0, "too_close_to_tell": 10}, "mean_difference": 0.386, "mean_absolute_difference_as_percent_of_the_mean_size": 1.7, "mean_absolute_difference_in_changes_between_members_as_percent_of_their_mean_size": 9.2}, "ωB97M-V in C-PCM against ωB97M-V": {"on_each_member's_sign": {"agree": 14, "disagree": 0}, "on_each_pair's_order": {"agree": 81, "disagree": 0, "too_close_to_tell": 10}, "mean_difference": 5.73, "mean_absolute_difference_as_percent_of_the_mean_size": 6.4, "mean_absolute_difference_in_changes_between_members_as_percent_of_their_mean_size": 13.0}}}, {"quantity": "the free energy of the whole reaction with the neutral reagent, between separate molecules with no explicit water at 25 °C, in kJ/mol", "methods_and_checks": ["Each cluster is a free molecule, whose name gives the bond that breaks after a dash, or as atoms 1 and 2 of its SMILES, and one step's rate isn't a film's etch rate. The functionals' values are def2-TZVPD single points by PySCF 2.15.1, in SMD water unless another continuum is named, on B3LYP-D4's structures, which a learned potential proposed, and with B3LYP-D4's vibrations. Any CCSD(T) is Psi4 1.11's DLPNO, with MP2's correction to the basis limit and ωB97M-V's solvation. The separate reactants are the cluster alone, and the etchant with its waters, each at 1 mol/L but for water, which is pure.", "Against eight measured equilibria, ωB97M-V's net reactions are 28 kJ/mol (109%) too favourable for the four in which HF replaces a borate's OH, and 6 (47%) off on average for the rest."], "members": [{"member": "Si(CH₃)(OH)₂–OSiH₃", "ωB97M-V": 4.8, "PBE0-D3(BJ)": 5.0, "r²SCAN-D4": 4.0, "LC-ωPBE-D3(BJ)": 6.6, "CCSD(T)": 6.9, "ωB97M-V in C-PCM": 5.6}, {"member": "Si(C₂H₅)(OH)₂–OSiH₃", "ωB97M-V": 6.6, "PBE0-D3(BJ)": 7.0, "r²SCAN-D4": 5.7, "LC-ωPBE-D3(BJ)": 8.8, "CCSD(T)": 8.4, "ωB97M-V in C-PCM": 7.5}, {"member": "Si(C₃H₇)(OH)₂–OSiH₃", "ωB97M-V": 6.8, "PBE0-D3(BJ)": 7.2, "r²SCAN-D4": 5.8, "LC-ωPBE-D3(BJ)": 9.1, "CCSD(T)": 8.6, "ωB97M-V in C-PCM": 7.3}, {"member": "Si(CH(CH₃)₂)(OH)₂–OSiH₃", "ωB97M-V": 6.9, "PBE0-D3(BJ)": 7.6, "r²SCAN-D4": 5.8, "LC-ωPBE-D3(BJ)": 9.7, "CCSD(T)": 8.5, "ωB97M-V in C-PCM": 7.9}, {"member": "Si(C(CH₃)₃)(OH)₂–OSiH₃", "ωB97M-V": 6.2, "PBE0-D3(BJ)": 6.8, "r²SCAN-D4": 5.0, "LC-ωPBE-D3(BJ)": 8.9, "CCSD(T)": 7.7, "ωB97M-V in C-PCM": 6.8}, {"member": "Si(CH=CH₂)(OH)₂–OSiH₃", "ωB97M-V": 5.2, "PBE0-D3(BJ)": 5.9, "r²SCAN-D4": 4.4, "LC-ωPBE-D3(BJ)": 7.7, "CCSD(T)": 7.3, "ωB97M-V in C-PCM": 6.1}, {"member": "Si(C₆H₅)(OH)₂–OSiH₃", "ωB97M-V": 5.7, "PBE0-D3(BJ)": 6.5, "r²SCAN-D4": 4.7, "LC-ωPBE-D3(BJ)": 8.6, "CCSD(T)": 7.6, "ωB97M-V in C-PCM": 5.8}, {"member": "Si(CF₃)(OH)₂–OSiH₃", "ωB97M-V": 2.9, "PBE0-D3(BJ)": 3.3, "r²SCAN-D4": 2.0, "LC-ωPBE-D3(BJ)": 5.0, "CCSD(T)": 5.6, "ωB97M-V in C-PCM": 3.1}, {"member": "Si(CH₂CH₂CF₃)(OH)₂–OSiH₃", "ωB97M-V": 7.5, "PBE0-D3(BJ)": 8.1, "r²SCAN-D4": 6.4, "LC-ωPBE-D3(BJ)": 9.8, "CCSD(T)": 9.7, "ωB97M-V in C-PCM": 8.1}, {"member": "Si(CH₂Cl)(OH)₂–OSiH₃", "ωB97M-V": 7.2, "PBE0-D3(BJ)": 7.9, "r²SCAN-D4": 6.5, "LC-ωPBE-D3(BJ)": 9.8, "CCSD(T)": 9.9, "ωB97M-V in C-PCM": 7.4}, {"member": "Si(CH₂OH)(OH)₂–OSiH₃", "ωB97M-V": 6.1, "PBE0-D3(BJ)": 6.2, "r²SCAN-D4": 5.3, "LC-ωPBE-D3(BJ)": 8.1, "CCSD(T)": 8.3, "ωB97M-V in C-PCM": 6.9}, {"member": "Si(CH₂NH₂)(OH)₂–OSiH₃", "ωB97M-V": 6.6, "PBE0-D3(BJ)": 6.8, "r²SCAN-D4": 5.5, "LC-ωPBE-D3(BJ)": 8.6, "CCSD(T)": 8.3, "ωB97M-V in C-PCM": 7.7}, {"member": "Si((CH₂)₃NH₂)(OH)₂–OSiH₃", "ωB97M-V": 8.7, "PBE0-D3(BJ)": 9.8, "r²SCAN-D4": 8.3, "LC-ωPBE-D3(BJ)": 11.6, "CCSD(T)": 10.7, "ωB97M-V in C-PCM": 8.6}, {"member": "Si(CH₂SiH₃)(OH)₂–OSiH₃", "ωB97M-V": 6.5, "PBE0-D3(BJ)": 7.8, "r²SCAN-D4": 5.8, "LC-ωPBE-D3(BJ)": 9.8, "CCSD(T)": 8.6, "ωB97M-V in C-PCM": 6.5}], "agreement": {"margin": 4.0, "all methods": {"on_each_member's_sign": {"agree": 12, "disagree": 0, "too_close_to_tell": 2}, "on_each_pair's_order": {"agree": 3, "disagree": 0, "too_close_to_tell": 88}}, "PBE0-D3(BJ) against ωB97M-V": {"on_each_member's_sign": {"agree": 13, "disagree": 0, "too_close_to_tell": 1}, "on_each_pair's_order": {"agree": 3, "disagree": 0, "too_close_to_tell": 88}, "mean_difference": 0.586, "mean_absolute_difference_as_percent_of_the_mean_size": 9.4, "mean_absolute_difference_in_changes_between_members_as_percent_of_their_mean_size": null}, "r²SCAN-D4 against ωB97M-V": {"on_each_member's_sign": {"agree": 12, "disagree": 0, "too_close_to_tell": 2}, "on_each_pair's_order": {"agree": 3, "disagree": 0, "too_close_to_tell": 88}, "mean_difference": -0.893, "mean_absolute_difference_as_percent_of_the_mean_size": 14.3, "mean_absolute_difference_in_changes_between_members_as_percent_of_their_mean_size": null}, "LC-ωPBE-D3(BJ) against ωB97M-V": {"on_each_member's_sign": {"agree": 13, "disagree": 0, "too_close_to_tell": 1}, "on_each_pair's_order": {"agree": 3, "disagree": 0, "too_close_to_tell": 88}, "mean_difference": 2.46, "mean_absolute_difference_as_percent_of_the_mean_size": 39.2, "mean_absolute_difference_in_changes_between_members_as_percent_of_their_mean_size": null}, "CCSD(T) against ωB97M-V": {"on_each_member's_sign": {"agree": 13, "disagree": 0, "too_close_to_tell": 1}, "on_each_pair's_order": {"agree": 3, "disagree": 0, "too_close_to_tell": 88}, "mean_difference": 2.03, "mean_absolute_difference_as_percent_of_the_mean_size": 32.4, "mean_absolute_difference_in_changes_between_members_as_percent_of_their_mean_size": null}, "ωB97M-V in C-PCM against ωB97M-V": {"on_each_member's_sign": {"agree": 13, "disagree": 0, "too_close_to_tell": 1}, "on_each_pair's_order": {"agree": 3, "disagree": 0, "too_close_to_tell": 88}, "mean_difference": 0.543, "mean_absolute_difference_as_percent_of_the_mean_size": 8.9, "mean_absolute_difference_in_changes_between_members_as_percent_of_their_mean_size": null}}}]}